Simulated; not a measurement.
{"formula": "PtS2", "space_group": "Pbca", "property": "relaxed structure and formation energy", "method": {"name": "r²SCAN+rVV10", "program": "our DFT code", "known_error": "On layered crystals in our tests, it missed measured formation enthalpies by 0.08 eV per atom and volumes by 1.9% on average. Its competing phases and elements may have used any of our builds. Put on one zero, their energies agreed within 0.13 meV per atom in nine of ten, but about one magnetic run in fifty ended in another state."}, "notes": ["A learned potential took the relaxation's first steps, and DFT finished it. No distortion of lower symmetry was looked for, except any that an order of spins or orbitals brings, so the crystal may be unstable against one.", "The values with spin–orbit coupling rest on a further run, with no atom moved. All the others leave it out. In our tests on six compounds, our DFT code and VASP differed by 0.01 eV per atom on average in the coupling's effect on the formation energy.", "The hull is built from a list of measured and predicted phases of these elements, in the same method. Most of those were relaxed by a learned potential and then loosely by DFT, which in a few left the potential's cell as it was.", "In our tests the cohesive energies of 22 transition metals missed by 0.4 eV per atom on average, and a compound carries its elements' errors in proportion.", "The formation energy is relative to fcc Pt and orthorhombic S₈.", "The gap in r²SCAN+rVV10 is typically 20 to 30% too narrow, by our tests."], "structure": {"cell": {"a": 5.435, "b": 5.52, "c": 7.985}, "sites": [["Pt", "4a", 0, 0, 0], ["S", "8c", 0.1072, 0.113, 0.4206]], "relaxed_in": "r²SCAN+rVV10", "before_relaxation": {"source": "a calculated one from the Alexandria database", "space_group": "Pbca", "cell": {"a": 5.471, "b": 5.557, "c": 9.031}, "sites": [["Pt", "4a", 0, 0, 0], ["S", "8c", 0.1069, 0.113, 0.429]]}}, "values": {"formation_energy_eV_per_atom": -0.368, "energy_above_hull_meV_per_atom": 76, "cohesive_energy_eV_per_atom": 4.46, "band_gap_eV": 1.17, "gap_is_direct": false, "least_direct_gap_eV": 1.4, "density_g_per_cm3": 7.19, "volume_Å3_per_atom": 19.96, "magnetic_order": "none", "formation_energy_with_spin_orbit_eV_per_atom": -0.345, "band_gap_with_spin_orbit_eV": 1.12, "least_direct_gap_with_spin_orbit_eV": 1.32, "dimensions_of_bonding": 2, "is_polar": false, "nearest_neighbours_Å": {"S–S": 2.13, "Pt–S": 2.3}, "neighbours": {"Pt": "4 S (2 at 2.30 and 2 at 2.31 Å) [PtS₄ square, angles 87 to 93°]", "S": "1 S at 2.13 Å and 2 Pt at 2.30 and 2.31 Å"}, "shortest_distances_of_other_pairs_Å": {"Pt–Pt": 3.87}, "lowest_mixture_of_other_formulas": [{"formula": "PtS", "space_group": "P4_2/mmc", "share_of_atoms": 0.667, "formation_energy_eV_per_atom": -0.518, "structure_is_from": "the Materials Project"}, {"formula": "S", "share_of_atoms": 0.333}], "energy_above_that_mixture_meV_per_atom": -23}, "measured": ["Measured on PtS2 (P-3m1): band gap 0.95 eV.", "Measured on PtS2 (P-3m1): band gap 0.7 eV (powder, quoted from Hulliger).", "Measured on PtS2 (P-3m1): cohesive energy 4.25 eV per atom (heats of formation).", "Measured on PtS2 (P-3m1): density 7.66 g/cm³ (298 K).", "Measured on PtS2 (hexagonal, P-3m1): density 7.85 g/cm³ (298 K).", "Measured on PtS2 (hexagonal, P-3m1): density 7.66 g/cm³ (powder).", "Measured on PtS2 (P-3m1): formation enthalpy -26 kcal/mol (298 K).", "Measured on PtS2 (P-3m1): formation enthalpy -26.64 kcal/mol (298 K).", "Measured on PtS2 (P-3m1): volume 18.26 Å³/atom (diffraction)."], "notes_on_the_results": {"notes": ["Through its 4 S, Pt shares corners with 4 Pt (Pt–S–Pt 114°).", "The strongest bonds, judged by their lengths, form layers, and the shortest contact between those is Pt–S at 3.47 Å.", "The crystal lies 76 meV per atom above another structure of this formula, a measured one (COD 1541044) in space group P-3m1. That structure has a formation energy of −0.444 eV per atom and 18.7 Å³ per atom, and is listed with 3 atoms in its primitive cell. On its own mesh of k-points, that structure's gap is 0.9 eV in r²SCAN+rVV10 (a full calculation, which looks between those k-points, may find it up to 1 eV narrower, or closed).", "No moments survive from a start with parallel spins.", "The band gap is indirect, from Γ to a point near k = (0.3, 0.43, 0). The least direct gap lies at Γ. Here k is in the reciprocal axes of the conventional cell."]}, "run_times": {"relaxation_and_ground_state": ["The learned potential PET-MAD, first guess at the structure, which DFT may not use (12 atoms): 17 s on 4 vCPUs (AMD EPYC).", "Our DFT code, r²SCAN+rVV10 single point, 2 runs (12 atoms): 7 s (24 k-points) and 13 s (36 k-points, spin-polarised) on 4 vCPUs (AMD EPYC).", "Our DFT code, r²SCAN+rVV10 relaxation, 2 runs (12 atoms, 36 k-points): 8 s (2 steps) and 15 s (8 steps) on 4 vCPUs (AMD EPYC).", "Our DFT code, r²SCAN+rVV10 relaxation (12 atoms, 150 k-points, 2 steps): 8 s on 16 vCPUs (AMD EPYC).", "Our DFT code, r²SCAN+rVV10 single point with band energies (12 atoms, 36 k-points, bands at 71 k-points): 7 s on 16 vCPUs (AMD EPYC).", "Our DFT code, r²SCAN+rVV10 single point with band energies, 2 runs (12 atoms, 36 k-points): 7 s (bands at 10 k-points) and 9 s (bands at 11 k-points) on 4 vCPUs (AMD EPYC).", "Our DFT code, r²SCAN+rVV10+SOC single point with band energies (12 atoms, 24 k-points, bands at 13 k-points): 10 s on 16 vCPUs (AMD EPYC).", "Together these used 12 vCPU-minutes."]}}